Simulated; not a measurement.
{"formula": "La12Ga6C", "space_group": "R-3", "property": "Bader charges", "method": {"name": "r²SCAN, with Bader's analysis of the density", "program": "our DFT code", "known_error": "In our tests on over 100 crystals, our DFT code's and VASP's mean charges of an element differed by 0.01 e in the median, and by about 0.3 e at most, in perchlorates, where our DFT code's match a calculation with all the electrons."}, "notes": ["Sites are numbered by element in the order of the structure's list, and are given only where an element's atoms differ by 0.05 e or more.", "A Bader charge is not an oxidation state: in a salt it's usually smaller, and in an alloy it also counts how the atoms share the space.", "Our own script averages the atoms' charges, and gives any maximum of the density on a bond between two like atoms of a non-metal or metalloid to those atoms.", "Electrons between the atoms, as in an electride, count as an atom's unless the density has a maximum there."], "caution": "The crystal's structure or ground state is in some doubt; see the notes after the results.", "structure": {"cell": {"a": 12.231, "c": 13.58}, "sites": [["La", "18f", 0.0392, 0.2064, 0.3874], ["La", "18f", 0.0501, 0.8597, 0.8879], ["Ga", "18f", 0.0111, 0.4096, 0.261], ["C", "3a", 0, 0, 0]], "relaxed_in": "r²SCAN", "starting_structure": "a calculated one from the Alexandria database"}, "values": {"mean_charges_e": {"La": 1.02, "Ga": -1.71, "C": -1.96}, "charges_of_unlike_sites_e": {"La1": 0.95, "La2": 1.1}, "mean_basin_volumes_Å3": {"La": 29.7, "Ga": 35.4, "C": 17.1}}, "ground_state": {"method": "r²SCAN", "program": "our DFT code", "energy_above_hull_meV_per_atom": 72, "magnetic_order": "ferromagnetic", "kind_of_order_is_decided_in_this_method": false}, "notes_on_the_results": {"notes": ["The remaining notes are on the crystal's structure and ground state.", "The magnetic order is undecided, since a rougher run with opposed spins, which are slight within the atomic spheres, ended near or below parallel spins and wasn't followed up. DFT often gives a metal weak moments that the real one lacks, so this one's may not be real."]}, "run_times": {"this_property": ["Our DFT code, r²SCAN single point with Bader charges (19 atoms, 160 k-points, spin-polarised): 90 s on 16 vCPUs (AMD EPYC)."]}}